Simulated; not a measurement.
{"formula": "Ba2CuTeO6", "space_group": "C2/m", "property": "the optical frequencies, with the atoms that move in each", "method": {"name": "lattice dynamics at Γ, starting from the crystal as relaxed in optB88-vdW", "program": "VASP 6.6.1", "run_in": "optB88-vdW", "as_run": ["VASP calculated the vibrations at Γ from displacements in optB88-vdW, for the relaxed crystal, in its magnetic order and averaged over that order's domains."], "in_general": "The harmonic frequencies at the zone centre of the primitive cell are calculated in the ground state's own method and magnetic order, for a metal or an insulator. They leave out the longitudinal shift, anharmonicity and the rest of the zone, so they can't show that a crystal is stable. Against 15 or more crystals' measurements, r²SCAN's and HSE06's highest frequency was typically 2 or 3% off, more if soft. Our DFT code gives the force constants, or VASP the forces on displaced atoms, from which our own scripts take them. The scripts impose the crystal's symmetry and the acoustic sum rule, and find the modes."}, "notes": ["VASP calculated the vibrations at Γ from displacements in optB88-vdW, for the relaxed crystal, in its magnetic order and averaged over that order's domains."], "values": {"lowest_optical_vibration_at_Γ_in_cm⁻¹": 50, "highest_vibration_at_Γ_without_the_longitudinal_shift_in_cm⁻¹": 630}, "structure": {"cell": {"a": 10.392, "b": 5.739, "c": 10.232, "beta": 107.19}, "sites": [["Ba", "4i", 0.1308, 0, 0.3847], ["Ba", "4i", 0.2855, 0, 0.8523], ["Cu", "4i", 0.405, 0, 0.2134], ["Te", "2a", 0, 0, 0], ["Te", "2d", 0, 0.5, 0.5], ["O", "4i", 0.1696, 0, 0.1448], ["O", "4i", 0.3605, 0, 0.593], ["O", "8j", 0.077, 0.2445, 0.9076], ["O", "8j", 0.1, 0.2687, 0.6335]], "relaxed_in": "optB88-vdW", "starting_structure": "a calculated one from the Open Quantum Materials Database"}, "notes_on_the_results": {"notes": ["Optical vibrations at Γ in cm⁻¹, each with the element that has the largest share of its kinetic energy: 50 (55% Ba), 58 (48% Ba), 69 (72% Ba), 78 (57% O), 85 (80% Ba), 91 (85% Ba), 95 (93% Ba), 97 (50% O), 103 (62% Ba), 111 (59% O), 115 (97% Ba), 120 (74% Ba), 122 (41% Cu), 127 (45% Ba), 127 (58% Ba), 131 (64% Cu), 141 (45% Ba), 143 (40% Te), 153 (80% O), 160 (60% O), 163 (90% O), 175 (59% O), 188 (72% Te), 206 (82% O), 227 (82% O), 229 (97% O), 238 (64% O), 244 (55% Cu), 246 (73% Cu), 255 (73% O), 280 (55% O), 298 (94% O), 307 (67% O), 315 (59% O), 325 (87% O), 325 (100% O), 337 (99% O), 338 (67% O), 362 (71% O), 364 (76% O), 369 (100% O), 373 (99% O), 384 (99% O), 411 (84% O), 447 (95% O), 527 (97% O), 536 (100% O), 541 (100% O), 544 (90% O), 545 (100% O), 553 (90% O), 564 (87% O), 585 (91% O), 587 (91% O), 623 (100% O), 628 (98% O), 630 (86% O). In a polar crystal these are the transverse frequencies.", "Each element's frequency in cm⁻¹, if one of its atoms moved in every primitive cell, all in step, with the other atoms held, as a root mean square over sites and directions: Ba 105, Cu 209, Te 280 and O 397. The root mean square of all the frequencies at Γ, with the three acoustic ones as zero, is 330 cm⁻¹."]}, "run_times": {"this_calculation": ["VASP, optB88-vdW forces in one displaced cell for Γ phonons, 66 runs (40 atoms, 72 k-points, spin-polarised): 46 min to 2.1 h each on 16 vCPUs, summing to 72 h."]}}